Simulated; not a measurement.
{"formula": "Fe2Al", "space_group": "I4/mmm", "property": "magnetocrystalline anisotropy and orbital moments", "method": {"name": "r²SCAN with spin–orbit coupling, in the projected form, by second variation, summed by tetrahedra", "program": "dft", "known_error": "On 20 ferromagnetic metals in our tests, given their measured structures and orders, it had the measured easy direction for 16 and the anisotropy constant within a factor of two for 10, but another order can reverse its sign. r²SCAN has no unique form for spins that can tilt. On 60 random magnets with small cells, in the DFT code but with smearing, older PAW data and coarser k-meshes, the spin–orbit part in its multicollinear form, which we trust less, differed from the projected form's by a median of 21%, and had the other sign for 6. In the projected form, second variation came within 10% of self-consistent runs for 56 of the 58 of those that had both."}, "notes": ["The anisotropy is for 0 K, and includes the dipolar energy. We haven't tested the orbital moments against measurements.", "The remaining notes are on the crystal's structure and ground state.", "r²SCAN puts the magnetic metals Cr, Fe and Co too low in energy beside many of their compounds, so one that has been made can seem unstable, most of all where that element is among its competing phases.", "r²SCAN can give a metal moments that are too large, or that the real one lacks, and can choose the wrong order."], "caution": "Some of these results are doubtful; see the notes after them.", "structure": {"cell": {"a": 3.019, "c": 8.164}, "sites": [["Fe", "4e", 0, 0, 0.3253], ["Al", "2a", 0, 0, 0]], "relaxed_in": "r²SCAN", "starting_structure": "a calculated one from the Alexandria database"}, "values": {"anisotropy_constant_MJ_per_m3": -0.042, "anisotropy_energy_meV_per_magnetic_atom": -0.0049, "easy_plane_at_right_angles_to": "c", "direction_is_clear_of_the_k_point_error": false, "spin_magnetisation_T": 1.54, "orbital_moments_μB": {"spins along c": {"Fe": 0.054, "Al": -0.001}, "spins along a": {"Fe": 0.057, "Al": -0.003}}}, "ground_state": {"method": "r²SCAN", "program": "dft", "energy_above_hull_meV_per_atom": 27, "magnetic_order": "ferromagnetic"}, "notes_on_the_results": {"notes": ["Spin–orbit coupling is added to the collinear state by second variation. In r²SCAN the spin moments within atomic spheres are Fe 2.62, Al −0.11 μB.", "The spins come out lying in the plane at right angles to c. Along c they cost 0.0049 meV per magnetic atom more, so K = −0.042 MJ/m³, to within about 0.036 from the k-points and how they are summed. K is too near its error, so which direction is easier isn't settled.", "In meV per magnetic atom, the energy along a less that along c is made of +0.0268 from spin–orbit coupling in second variation with smearing, −0.0074 from removing the smearing and −0.0242 from the dipolar fields between the atoms (without a sample's shape). Half the change in each element's spin–orbit energy is Fe +0.0247, Al +0.0016. That splits what two elements cause together equally between them, and would add up to the first part if second order were exact.", "Orbital moments are means over a site's atoms, projected on orthogonalised (Löwdin) atomic orbitals, in second variation, and positive where parallel to the atom's spin.", "The anisotropy field 2|K|/M would be 0.069 T, but no field, magnetic hardness or energy product is given as a value, since K's sign isn't settled.", "The dipolar part is summed over the spin density of the run without spin–orbit coupling. It leaves out each atom's field on itself, taking an atom to be all the points that lie nearest to it. With touching spheres as the atoms, it would be −0.0246 meV per magnetic atom, in place of −0.0242.", "In its projected form, r²SCAN sees the spin density only along the direction that is being tested, so a tilt of the spins away from that direction has no exchange field.", "The finest k-mesh has 9,000 points. The directions' energies are summed on it by tetrahedra, which have no smearing but converge more slowly with the k-mesh. The density, the spin and orbital moments and the elements' shares have a Gaussian smearing of 0.1 eV. The PAW data and the cutoff, of 561 eV, are the defaults of the DFT code.", "The remaining notes are on the crystal's structure and ground state.", "The crystal lies 27 meV per atom above another structure of this formula, one from Alexandria in space group P-3m1."]}, "run_times": {"this_property": ["r²SCAN single point (3 atoms, 1,125 k-points, spin-polarised): 6 s on 4 vCPUs (Intel Xeon).", "NumPy and SciPy, dipolar sum over the spin density: 1 s on 4 vCPUs (Intel Xeon).", "r²SCAN single point with force-theorem magnetic anisotropy, continued from the converged state (3 atoms, 1,125 k-points, 9,000-point k-mesh for the non-self-consistent bands, spin-polarised): 38 s on 4 vCPUs (Intel Xeon).", "Together these used 3.0 vCPU-minutes."]}}